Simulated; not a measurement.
{"film": "amorphous In–Al–Zn oxide (In:Al:Zn = 3:1:2)", "defect": "one added H", "series": "Added H atoms in amorphous In–Al–Zn oxide (In:Al:Zn = 3:1:2), from site to site", "method": "Plane-wave PAW DFT in our DFT code, at the one k-point (¼, ¼, ¼) and at the film's own fixed lattice. r²SCAN found the structures, with the middle of a smooth cutoff at 330 eV in the searches and then at 540 eV. HSE06, DD-PBE0 and HISS are single points at those structures, at 510 eV. DD-PBE0 has 1/ε∞ = 0.274 of exact exchange, by the film's calculated ε∞, and HISS is a double range-separated hybrid. An even number of electrons was relaxed without spin, and then tested for a lower magnetic state in r²SCAN, but in the hybrids only at saddles with a narrow gap. \"HSE06, relaxed\" is no single point, but has each structure converged again in HSE06. At each charge DFT relaxed starting structures about the site, and for a full shell that stayed there a learned potential proposed more. The lowest form at the site was taken, which needn't be the lowest in the cell. Where hops were searched, it then settled, step by step, into any lower minimum that it reaches with its electrons kept, either over less than 0.2 eV or, if that minimum is no hop away, by a way no higher than its lowest hop. Values are for the settled form unless they say otherwise. H was searched throughout one sphere, of radius 3.5 Å about an O, so its forms lie at different places. At +1 it's a hydroxyl. At −1 it was searched as H⁻ on metal, and separately as a hydroxyl beside two electrons that metals trap within 4.2 Å of the H, and a level takes the lower of those in each method unless it says otherwise. That second search mostly began by drawing two metals together as the O between them made way, or by making room for a lone pair on any Sn, Sb or Ge. It had no learned potential, hops or settling, so how fast its form arises is unknown, and charge 0 wasn't started from it. A hop moves an O or H by over 1.5 Å to another site, or changes what an H is bonded to. It keeps any trapped electrons at every minimum and saddle on its way, and in r²SCAN has a barrier back of at least 0.15 eV. Its barrier is r²SCAN's highest saddle over the start, with no zero-point energy or correction for images. Where it has several, those within 0.1 eV of that one were tested too, and some lower ones, as where its prefactor is large. Its rate adds the waiting time over any of them that lengthens the wait by a quarter or more in some method. An untested one may still be the slowest. A rate is along that one way, and counts no time in any minimum but the start. A hop's end may fall further. A single hop may be undone, so these aren't the activation energies of diffusion. Climbing-image nudged elastic bands (NEBs) ran towards the likeliest neighbouring minima. A saddle was sought at each hump, and any that converged was relaxed down both sides, until saddles, or NEBs with no hump, joined the two ends, or a few rounds had run. The lowest hops found are given, with each sort of end in turn. Rates are from harmonic transition-state theory with quantum modes and no thermal expansion, times Skodje and Truhlar's tunnelling factor for a parabolic barrier. A prefactor is one saddle's rate divided by exp(−barrier/kT), so it includes the zero-point energy, which the barrier leaves out. Every method's rate has r²SCAN's prefactor, in which any other mode within 15 cm⁻¹ of zero counts as 15. The modes are the whole cell's, at the lower cutoff. Structures and charges are r²SCAN's. A metal counts as bonded to O and to H within 2.65 and 2.45 Å for In, 2.35 and 2.2 Å for Al and 2.5 and 2.25 Å for Zn. A bond to O is broken or made if it passes that by 0.15 Å on both sides. Coordinates are in Å from the O, the vacant site, the H or the middle of two H.", "film's_making": "The film is modelled by 6 cubic and periodic cells of 154 atoms, with no surface and no hydrogen of their own. They're fully oxidised (In at +3, Al at +3, Zn at +2), so no cation dopes them, and they have no carriers. A learned potential cooled each from a melt, at 30 K/ps from 1,900 to 700 K, at no pressure. Its cations began mixed at random, and cells so small can't show whether they would separate. r²SCAN relaxed the cells to zero pressure, though a cube keeps a shear stress, mostly of 1 to 2 GPa, and aged them: it put a vacancy (neutral, and +2) or a proton at each O, or a hydride beside each metal atom, relaxed, undid that and relaxed again, and kept forms that were over 0.04 eV lower with no O–O or metal–metal bond. A wider search can still find lower ones. A sputtered or ALD film isn't made so, and its structure may differ.", "known_errors": "A random sample of defects was repeated, across some tens of amorphous oxides of In or Sn with various other cations. At the same structures, 55 r²SCAN barriers differed in VASP by 0.04 eV (root mean square; 5% of their mean). Against the RPA at the same structures, 227 barriers differed by 14% of their mean in r²SCAN, 8% in HSE06, 7% in DD-PBE0 and 18% in HISS (root mean squares). On average r²SCAN's were 7% lower, and HISS's 7% higher. The following tests are of the same methods in amorphous In–Ga–Zn oxides, and not in this film. At 34 sites r²SCAN's search was repeated with twice the effort and another seed. Of their 50 lowest barriers, 37 stayed within 0.05 eV. The rest moved by a median of 24%, and three several-fold, mostly as the defect began in another form. At the full cutoff and with opposite finite differences, 12 hops' r²SCAN prefactors moved by 0.08 of a decade (root mean square; 20%), but the harmonic approximation itself wasn't tested. Converged again in cells eight times as large, in r²SCAN at the lower cutoff, 61 barriers moved by 0.10 eV (root mean square; 12% of their mean), and most where the defect rearranges the film widely. Nine more had saddles whose filled level lay over r²SCAN's conduction edge or within 0.3 eV of it, and at least four of those ionised. Even with their electrons kept at the defect, the nine fell by 25% on average (17% in HSE06 at those structures), and two by over 75%. ", "lab_check": "Nothing that this method gives for defects in this film has been checked against measurements. Against six measured amorphous oxides with Sn or Mg, HSE06's gaps were on average 31% too narrow, and HISS's and DD-PBE0's 12 and 15% off (root mean squares). What follows is of the same method in oxides of In, Ga and Zn alone. We found no measurement of single hops in a film, or of H⁻'s, so only H⁺'s long-range diffusion was tested. For H⁺ in crystalline In₂O₃, HSE06's diffusivity at 450 °C was 6 times the measured one, within our bar of 30 times, but its activation energy was 44% (0.21 eV) too high, which misses our bar of 25%. In amorphous InGaZnO₄, HSE06's diffusivity (a geometric mean of eight cells) was off from four measured ones by a factor of 12 (from the logarithms' root mean square), within the bar of 30, being about 12 times too low at 100 °C and 19 times too high at 400. Its activation energy was 54% (0.44 eV) over the slope through those four, which misses the bar of 25%, and the other methods' were 46 to 68% over. The search was widened after the first comparison, in which HSE06 had a factor of 14 and 61%. The four are from one study, by way of a later paper's figure, of films rich in H whose ratio we took to be 1:1:1, and don't lie on one line: deuterium's slope up to 200 °C is 0.89 eV, and H's from 300 °C is 1.29. In crystalline ZnO, where we set no bar as measured slopes disagree, HSE06's diffusivity at 300 °C was about 85 times two measured ones, which traps may lower. Models of films' anneals and transistors' drift that were built on like calculations have missed their tests against measurements.", "cell": {"atoms": "In33 Al11 Zn22 O88", "side_Å": 12.57, "film's_density_g/cm³": 5.88}, "site": "cell 3, site 85, an O that was chosen at random, apart from its cell's others", "charges": [{"charge": "+1", "start": {"hydrogen_is": "a hydroxyl", "hydrogen": [{"nearest_O_Å": 1.041, "next_O_Å": 1.47, "between_those_O_Å": 2.51, "nearest_O's_metals": "In at 2.14 Å (5 O), In at 2.22 Å (5 O), In at 2.56 Å (6 O)", "Bader_charge_e": 0.63}]}, "search": "28 relaxations at neighbouring places, 59 NEBs and 55 saddles", "hops": [{"hop": "the proton moves to another O", "saddles_on_the_way": 2, "at_the_highest": "H turns on its O", "H_moves_Å": [2.37], "film's_change": {"furthest_move": "O by 1.12 Å", "move_over_0.5_Å": "2 O", "bonds_broken": "1 In–O and 1 Zn–O", "bonds_made": "2 Zn–O"}, "saddle": {"its_unstable_mode_moves_most": "H", "hydrogen": [{"nearest_O_Å": 0.973, "next_O_Å": 2.33, "between_those_O_Å": 3.17, "nearest_O's_metals": "Al at 1.85 Å (4 O), Al at 1.85 Å (4 O)", "Bader_charge_e": 0.6}], "atoms_within_3.5_Å_of_the_moving_H_xyz": "H 0.00 0.00 0.00; O 0.24 -0.94 0.04; Al 2.05 -0.98 0.40; O 0.07 1.91 -1.33; Al -0.81 -1.84 -1.19; O -1.21 1.77 1.55; O -1.80 -0.60 -1.86; Al -0.71 2.58 0.06; O 2.19 0.37 1.57; Zn -0.81 0.86 -2.68; O 2.73 -0.78 -1.16; O -1.01 -1.08 3.02; In 0.86 -0.21 3.26; O 0.25 -2.40 -2.43; Zn 1.69 -1.10 -2.79; O -1.61 -3.08 -0.23; O 0.72 3.32 0.79; In -2.84 0.60 1.96", "imaginary_wavenumber_cm⁻¹": 202}, "end": {"hydrogen_is": "a hydroxyl", "hydrogen": [{"nearest_O_Å": 1.01, "next_O_Å": 1.59, "between_those_O_Å": 2.59, "nearest_O's_metals": "Al at 1.74 Å (4 O), Zn at 1.95 Å (4 O)", "Bader_charge_e": 0.64}]}, "end_over_the_start_eV": {"r²SCAN": 0.35, "HSE06": 0.4, "DD-PBE0": 0.41, "HISS": 0.48, "HSE06, relaxed": 0.4}, "barrier_eV": {"r²SCAN": 0.64, "HSE06": 0.71, "DD-PBE0": 0.72, "HISS": 0.78, "HSE06, relaxed": 0.72}, "barrier's_range_across_methods": {"eV": 0.15, "percent_of_their_mean": 20}, "zero-point_change_eV": -0.02, "rates": {"100 °C": {"prefactor_THz": 27.0, "log10_of_the_rate_per_second": {"r²SCAN": 4.8, "HSE06": 3.8, "DD-PBE0": 3.8, "HISS": 2.9, "HSE06, relaxed": 3.8}, "range_in_decades": 2.0, "H's_rate_over_D's": 0.9}, "250 °C": {"prefactor_THz": 32.0, "log10_of_the_rate_per_second": {"r²SCAN": 7.4, "HSE06": 6.7, "DD-PBE0": 6.6, "HISS": 6.0, "HSE06, relaxed": 6.6}, "range_in_decades": 1.4, "H's_rate_over_D's": 0.9}, "400 °C": {"prefactor_THz": 38.0, "log10_of_the_rate_per_second": {"r²SCAN": 8.8, "HSE06": 8.2, "DD-PBE0": 8.2, "HISS": 7.7, "HSE06, relaxed": 8.2}, "range_in_decades": 1.1, "H's_rate_over_D's": 0.9}}}, {"hop": "the proton moves to another O", "saddles_on_the_way": 1, "H_moves_Å": [1.38], "film's_change": {"furthest_move": "O by 1.02 Å", "move_over_0.5_Å": "2 O", "bonds_broken": "2 Zn–O", "bonds_made": "2 Zn–O"}, "saddle": {"its_unstable_mode_moves_most": "H", "hydrogen": [{"nearest_O_Å": 1.153, "next_O_Å": 1.31, "between_those_O_Å": 2.42, "nearest_O's_metals": "Al at 1.77 Å (4 O), In at 2.08 Å (5 O)", "Bader_charge_e": 0.63}], "atoms_within_3.5_Å_of_the_moving_H_xyz": "H 0.00 0.00 0.00; O -0.31 1.06 -0.34; O 0.05 -1.07 0.75; In -2.21 0.48 0.28; In 1.81 -0.46 1.65; O 1.28 -1.20 -1.90; Al 0.14 2.23 -1.59; O -1.90 0.62 2.37; In -1.23 -2.77 0.71; O 3.12 0.16 -0.04; O 1.65 1.64 2.11; O -2.80 -1.51 0.18; Al 2.88 -1.17 -1.25; O -2.69 0.93 -1.88; O 1.44 3.03 -0.72; Zn 0.84 3.14 1.14; Al 0.06 -2.00 -2.81", "imaginary_wavenumber_cm⁻¹": 811}, "end": {"hydrogen_is": "a hydroxyl", "hydrogen": [{"nearest_O_Å": 1.045, "next_O_Å": 1.5, "between_those_O_Å": 2.55, "nearest_O's_metals": "Al at 1.79 Å (4 O), In at 2.13 Å (5 O)", "Bader_charge_e": 0.65}]}, "end_over_the_start_eV": {"r²SCAN": 0.47, "HSE06": 0.48, "DD-PBE0": 0.48, "HISS": 0.5, "HSE06, relaxed": 0.5}, "barrier_eV": {"r²SCAN": 1.17, "HSE06": 1.14, "DD-PBE0": 1.15, "HISS": 1.19, "HSE06, relaxed": 1.15}, "barrier's_range_across_methods": {"eV": 0.04, "percent_of_their_mean": 4}, "zero-point_change_eV": -0.11, "rates": {"100 °C": {"prefactor_THz": 4700.0, "log10_of_the_rate_per_second": {"r²SCAN": -0.1, "HSE06": 0.2, "DD-PBE0": 0.1, "HISS": -0.4, "HSE06, relaxed": 0.1}, "range_in_decades": 0.6, "H's_rate_over_D's": 3.2}, "250 °C": {"prefactor_THz": 2000.0, "log10_of_the_rate_per_second": {"r²SCAN": 4.0, "HSE06": 4.3, "DD-PBE0": 4.2, "HISS": 3.9, "HSE06, relaxed": 4.2}, "range_in_decades": 0.4, "H's_rate_over_D's": 2.2}, "400 °C": {"prefactor_THz": 1300.0, "log10_of_the_rate_per_second": {"r²SCAN": 6.4, "HSE06": 6.6, "DD-PBE0": 6.5, "HISS": 6.2, "HSE06, relaxed": 6.5}, "range_in_decades": 0.3, "H's_rate_over_D's": 1.9}}, "notes": ["Its prefactor is unusually large, as the modes are much softer at the saddle. The harmonic rate may be too high."]}, {"hop": "the proton moves to another O", "saddles_on_the_way": 2, "H_moves_Å": [3.76], "film's_change": {"furthest_move": "In by 0.96 Å", "move_over_0.5_Å": "1 In and 2 O", "bonds_broken": "1 In–O", "bonds_made": "2 In–O and 2 Zn–O"}, "saddle": {"its_unstable_mode_moves_most": "H", "hydrogen": [{"nearest_O_Å": 1.069, "next_O_Å": 1.38, "between_those_O_Å": 2.44, "nearest_O's_metals": "Zn at 2.10 Å (4 O), In at 2.12 Å (5 O), In at 2.23 Å (5 O)", "Bader_charge_e": 0.6}], "atoms_within_3.5_Å_of_the_moving_H_xyz": "H 0.00 0.00 0.00; O 0.19 0.33 1.00; O -0.45 -0.43 -1.23; Zn -0.79 -1.52 1.03; In 1.32 0.39 -1.81; In -0.59 2.33 0.38; O 1.29 2.33 -0.77; O -2.32 1.58 -0.42; O 2.71 -0.71 -0.58; O 0.70 -2.71 0.73; In 1.36 1.17 2.55; O -2.14 -0.80 2.14; In -1.66 -2.01 -1.99; O -2.17 -2.64 -0.05; In 2.72 -1.88 1.13", "imaginary_wavenumber_cm⁻¹": 136}, "end": {"hydrogen_is": "a hydroxyl", "hydrogen": [{"nearest_O_Å": 0.998, "next_O_Å": 1.7, "between_those_O_Å": 2.68, "nearest_O's_metals": "In at 2.10 Å (5 O), Zn at 2.11 Å (5 O), In at 2.27 Å (5 O)", "Bader_charge_e": 0.6}]}, "end_over_the_start_eV": {"r²SCAN": 0.78, "HSE06": 0.86, "DD-PBE0": 0.85, "HISS": 0.87, "HSE06, relaxed": 0.87}, "barrier_eV": {"r²SCAN": 1.59, "HSE06": 1.63, "DD-PBE0": 1.63, "HISS": 1.66, "HSE06, relaxed": 1.64}, "barrier's_range_across_methods": {"eV": 0.07, "percent_of_their_mean": 4}, "zero-point_change_eV": -0.07, "rates": {"100 °C": {"prefactor_THz": 190.0, "log10_of_the_rate_per_second": {"r²SCAN": -7.1, "HSE06": -7.8, "DD-PBE0": -7.8, "HISS": -8.1, "HSE06, relaxed": -7.8}, "range_in_decades": 1.0, "H's_rate_over_D's": 1.5}, "250 °C": {"prefactor_THz": 140.0, "log10_of_the_rate_per_second": {"r²SCAN": -1.2, "HSE06": -1.6, "DD-PBE0": -1.6, "HISS": -1.8, "HSE06, relaxed": -1.6}, "range_in_decades": 0.7, "H's_rate_over_D's": 1.3}, "400 °C": {"prefactor_THz": 110.0, "log10_of_the_rate_per_second": {"r²SCAN": 2.2, "HSE06": 1.8, "DD-PBE0": 1.8, "HISS": 1.6, "HSE06, relaxed": 1.8}, "range_in_decades": 0.5, "H's_rate_over_D's": 1.2}}}], "notes": ["It also shifts to and from a neighbouring place, over less than 0.2 eV and with too low a barrier back to count as a hop."]}, {"charge": "−1", "start": {"hydrogen_is": "H on metal", "hydrogen": [{"nearest_O_Å": 2.453, "its_metals": "In at 1.81 Å (5 O), In at 2.20 Å (5 O)", "Bader_charge_e": -0.41}]}, "search": "43 relaxations at neighbouring places, 12 NEBs and 18 saddles", "ionising": "It can give electrons to the conduction band, as it becomes a hydroxyl. In r²SCAN the lowest such way found has its top 0.62 eV over the start. That is only an upper bound, and has no rate, since the band lies well over its true edge at this k-point.", "hops": [{"hop": "H moves among the metals", "saddles_on_the_way": 1, "H_moves_Å": [1.71], "film's_change": {"furthest_move": "O by 0.74 Å", "move_over_0.5_Å": "1 O", "bonds_broken": "1 In–O"}, "saddle": {"its_unstable_mode_moves_most": "H", "hydrogen": [{"nearest_O_Å": 2.356, "its_metals": "In at 1.93 Å (5 O), In at 2.26 Å (5 O), In at 2.42 Å (5 O)", "Bader_charge_e": -0.46}], "atoms_within_3.5_Å_of_the_moving_H_xyz": "H 0.00 0.00 0.00; In -1.57 1.10 -0.21; In -0.82 -2.09 0.29; O 1.04 -1.66 1.30; In 2.10 0.17 1.20; O 1.54 -0.62 -1.97; O -2.42 -0.87 -0.33; O -0.21 2.63 -0.50; O -1.43 1.24 1.96; Al 0.52 -1.27 -3.18; O 1.21 0.32 3.25; O 2.03 2.34 1.60", "imaginary_wavenumber_cm⁻¹": 196}, "end": {"hydrogen_is": "H on metal", "hydrogen": [{"nearest_O_Å": 2.447, "its_metals": "In at 1.87 Å (5 O), In at 2.00 Å (5 O)", "Bader_charge_e": -0.42}]}, "end_over_the_start_eV": {"r²SCAN": 0.07, "HSE06": 0.08, "DD-PBE0": 0.1, "HISS": 0.17, "HSE06, relaxed": 0.08}, "barrier_eV": {"r²SCAN": 0.25, "HSE06": 0.28, "DD-PBE0": 0.29, "HISS": 0.36, "HSE06, relaxed": 0.29}, "barrier's_range_across_methods": {"eV": 0.11, "percent_of_their_mean": 37}, "zero-point_change_eV": -0.05, "rates": {"100 °C": {"prefactor_THz": 16.0, "log10_of_the_rate_per_second": {"r²SCAN": 9.9, "HSE06": 9.5, "DD-PBE0": 9.3, "HISS": 8.4, "HSE06, relaxed": 9.3}, "range_in_decades": 1.5, "H's_rate_over_D's": 1.3}, "250 °C": {"prefactor_THz": 13.0, "log10_of_the_rate_per_second": {"r²SCAN": 10.7, "HSE06": 10.4, "DD-PBE0": 10.3, "HISS": 9.7, "HSE06, relaxed": 10.3}, "range_in_decades": 1.1, "H's_rate_over_D's": 1.2}, "400 °C": {"prefactor_THz": 11.0, "log10_of_the_rate_per_second": {"r²SCAN": 11.2, "HSE06": 11.0, "DD-PBE0": 10.9, "HISS": 10.4, "HSE06, relaxed": 10.9}, "range_in_decades": 0.8, "H's_rate_over_D's": 1.2}}}, {"hop": "H moves among the metals", "saddles_on_the_way": 1, "H_moves_Å": [1.91], "film's_change": {"furthest_move": "O by 1.68 Å", "move_over_0.5_Å": "4 O", "bonds_broken": "1 Al–O and 2 Zn–O", "bonds_made": "1 In–O and 1 Zn–O"}, "saddle": {"its_unstable_mode_moves_most": "O", "hydrogen": [{"nearest_O_Å": 2.445, "its_metals": "In at 1.83 Å (5 O), In at 2.45 Å (5 O)", "Bader_charge_e": -0.4}], "moving_O's_metals": "Zn at 1.93 Å (4 O), In at 2.03 Å (5 O), In at 2.13 Å (5 O)", "atoms_within_3.5_Å_of_the_moving_O_xyz": "O 0.00 0.00 0.00; Zn -0.06 -0.39 1.89; In -1.23 -1.37 -0.85; In 1.75 1.19 -0.24; H 0.68 1.74 -1.61; O 1.07 1.28 2.04; O 0.62 -2.49 -1.19; O -1.81 -1.99 1.05; O -1.67 2.31 0.71; O 1.27 -1.93 1.85; O -2.48 0.12 -1.65; In -1.73 2.06 -1.41; Al 1.36 -2.92 0.36; O 3.31 0.10 0.63; O -1.50 -0.01 3.12; In 0.03 3.11 1.60", "imaginary_wavenumber_cm⁻¹": 57}, "end": {"hydrogen_is": "H on metal", "hydrogen": [{"nearest_O_Å": 2.29, "its_metals": "In at 1.74 Å (5 O), Al at 2.02 Å (4 O)", "Bader_charge_e": -0.41}]}, "end_over_the_start_eV": {"r²SCAN": 0.42, "HSE06": 0.44, "DD-PBE0": 0.45, "HISS": 0.51, "HSE06, relaxed": 0.45}, "barrier_eV": {"r²SCAN": 0.63, "HSE06": 0.63, "DD-PBE0": 0.63, "HISS": 0.62, "HSE06, relaxed": 0.6}, "barrier's_range_across_methods": {"eV": 0.03, "percent_of_their_mean": 5}, "zero-point_change_eV": 0.02, "rates": {"100 °C": {"prefactor_THz": 1.0, "log10_of_the_rate_per_second": {"r²SCAN": 3.5, "HSE06": 3.5, "DD-PBE0": 3.6, "HISS": 3.7, "HSE06, relaxed": 3.9}, "range_in_decades": 0.4, "H's_rate_over_D's": 1.1}, "250 °C": {"prefactor_THz": 1.2, "log10_of_the_rate_per_second": {"r²SCAN": 6.0, "HSE06": 6.0, "DD-PBE0": 6.0, "HISS": 6.1, "HSE06, relaxed": 6.3}, "range_in_decades": 0.3, "H's_rate_over_D's": 1.0}, "400 °C": {"prefactor_THz": 1.2, "log10_of_the_rate_per_second": {"r²SCAN": 7.4, "HSE06": 7.4, "DD-PBE0": 7.4, "HISS": 7.5, "HSE06, relaxed": 7.6}, "range_in_decades": 0.2, "H's_rate_over_D's": 1.0}}}]}], "note_on_the_runs": "A run of rough relaxations has up to four, with the time of all and the steps of the longest.", "run_times": ["rough r²SCAN relaxations of a search, in our DFT code, 20 runs (155 atoms): 108 to 1,584 s each on 4 vCPUs (AMD EPYC, Intel Xeon).", "rough r²SCAN bands, with their saddles and descents, in our DFT code, 71 runs (155 atoms): 232 to 8,348 s each on 4 vCPUs (AMD EPYC, Intel Xeon).", "r²SCAN saddle search and single point, in our DFT code, 6 runs (155 atoms): 239 to 738 s each on 8 vCPUs (AMD EPYC, Intel Xeon).", "single points in HSE06, DD-PBE0, HISS, with the search for lower states, in our DFT code, 10 runs (155 atoms): 37 to 57 s each on one H100.", "HSE06 saddle search and single point, in our DFT code, 5 runs (155 atoms): 27 to 58 s each on one H100.", "r²SCAN relaxation and single point, in our DFT code, 5 runs (155 atoms): 209 to 541 s each on 8 vCPUs (Intel Xeon).", "HSE06 relaxation and single point, in our DFT code, 5 runs (155 atoms): 22 to 31 s each on one H100.", "the whole cell's rough r²SCAN force constants, by finite differences, in our DFT code, 8 runs (155 atoms): 155 to 321 s each on one H100.", "single points in r²SCAN, HSE06, DD-PBE0, HISS, with the search for lower states, in our DFT code, 2 runs (155 atoms): 37 to 52 s each on one H100."]}